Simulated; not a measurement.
{"formula": "C16H14CuO6", "space_group": "P2_1/c", "property": "one free layer's structure and bands, and the energy to peel it off the crystal", "method": {"name": "r²SCAN+rVV10, with HSE06 for the gap that is marked so", "program": "dft", "known_error": "Layers with moments or a Hubbard U are all but untested against measurement, and in our tests of r²SCAN+rVV10 on others its exfoliation energies lay within the wide scatter of measurements for three crystals and 35% under the one measurement for a fourth, the gaps of 11 monolayers were on average a fifth narrower than tunnelling spectra give on a substrate (which itself narrows them), and the ionisation energies of three dichalcogenides were within 0.15 eV of the usual values on a substrate, so that with the narrow gaps their affinities came out 0.4 to 0.6 eV too large, while wide-gap BN's ionisation energy was 1.5 eV too small. Those tests were all without HSE06."}, "notes": ["X lies along the layer's a, and Y along its b.", "The layer's values leave out spin–orbit coupling.", "The free layer keeps the order of spins that it has within the crystal, and no other was tried.", "The shortest contact between the crystal's layers is H–H.", "The layer was relaxed with about 14 Å of vacuum between its images, keeping its symmetry, and wasn't tested for distortions or unstable vibrations. Its cell is converged to about 0.3% by its stress, with any steps made between relaxations in fixed cells.", "The space group and the ground state are the bulk crystal's, as are the sizes of the errors in the later notes, though their warnings about the method hold for the layer too.", "The remaining notes are on the crystal's structure and ground state.", "r²SCAN binds monovalent Cu in oxides too weakly against divalent Cu and the metal, by about 0.1 eV for each Cu atom in our test against measurement. So it makes Cu₂O unstable against CuO and Cu, though the real one is stable.", "Without a U, the gap in r²SCAN+rVV10 of a compound with moments on an open d shell can be several times too narrow.", "r²SCAN+rVV10 can choose the wrong magnetic order, or give one to a crystal that really has none."], "caution": "Some of these results are doubtful; see the notes after them.", "structure": {"free_layer": {"layer_group_in_its_standard_setting": "p2_1/b11", "cell": {"a": 4.831, "b": 9.306, "gamma": 90.0}, "columns": ["element", "x", "y", "height_Å", "moment_within_its_sphere_μB"], "atoms": [["Cu", 0.0, 0.0, 0.0, 0.7], ["Cu", 0.5, 0.5, 0.0, 0.7], ["H", 0.0464, 0.8554, -7.353, 0.0], ["H", 0.4536, 0.3554, -7.353, 0.0], ["H", 0.6935, 0.6836, -6.503, 0.0], ["H", 0.8065, 0.1836, -6.503, 0.0], ["H", 0.1752, 0.4989, -5.748, 0.0], ["H", 0.3248, 0.9989, -5.748, 0.0], ["H", 0.6203, 0.6573, -4.073, 0.0], ["H", 0.8797, 0.1573, -4.073, 0.0], ["H", 0.2498, 0.9726, -3.325, 0.0], ["H", 0.2502, 0.4726, -3.325, 0.0], ["H", 0.7409, 0.704, -1.903, 0.0], ["H", 0.7591, 0.204, -1.903, 0.0], ["H", 0.5769, 0.8993, -1.142, 0.0], ["H", 0.9231, 0.3993, -1.142, 0.0], ["H", 0.0769, 0.6007, 1.142, 0.0], ["H", 0.4231, 0.1007, 1.142, 0.0], ["H", 0.2409, 0.796, 1.903, 0.0], ["H", 0.2591, 0.296, 1.903, 0.0], ["H", 0.7498, 0.5274, 3.325, 0.0], ["H", 0.7502, 0.0274, 3.325, 0.0], ["H", 0.1203, 0.8427, 4.073, 0.0], ["H", 0.3797, 0.3427, 4.073, 0.0], ["H", 0.6752, 0.0011, 5.748, 0.0], ["H", 0.8248, 0.5011, 5.748, 0.0], ["H", 0.1935, 0.8164, 6.503, 0.0], ["H", 0.3065, 0.3164, 6.503, 0.0], ["H", 0.5464, 0.6446, 7.353, 0.0], ["H", 0.9536, 0.1446, 7.353, 0.0], ["C", 0.0135, 0.8434, -6.286, 0.0], ["C", 0.4865, 0.3434, -6.286, 0.0], ["C", 0.6836, 0.247, -5.814, 0.0], ["C", 0.8164, 0.747, -5.814, 0.0], ["C", 0.1695, 0.9242, -5.388, 0.0], ["C", 0.3305, 0.4242, -5.388, 0.0], ["C", 0.7254, 0.2318, -4.446, 0.0], ["C", 0.7746, 0.7318, -4.446, 0.0], ["C", 0.1289, 0.9086, -4.021, 0.0], ["C", 0.3711, 0.4086, -4.021, 0.0], ["C", 0.5703, 0.3127, -3.546, 0.0], ["C", 0.9297, 0.8127, -3.546, 0.0], ["C", 0.6173, 0.2933, -2.068, 0.0], ["C", 0.8827, 0.7933, -2.068, 0.0], ["C", 0.1541, 0.758, -1.373, 0.0], ["C", 0.3459, 0.258, -1.373, 0.0], ["C", 0.6541, 0.742, 1.373, 0.0], ["C", 0.8459, 0.242, 1.373, 0.0], ["C", 0.1173, 0.2067, 2.068, 0.0], ["C", 0.3827, 0.7067, 2.068, 0.0], ["C", 0.0703, 0.1873, 3.546, 0.0], ["C", 0.4297, 0.6873, 3.546, 0.0], ["C", 0.6289, 0.5914, 4.021, 0.0], ["C", 0.8711, 0.0914, 4.021, 0.0], ["C", 0.2254, 0.2682, 4.446, 0.0], ["C", 0.2746, 0.7682, 4.446, 0.0], ["C", 0.6695, 0.5758, 5.388, 0.0], ["C", 0.8305, 0.0758, 5.388, 0.0], ["C", 0.1836, 0.253, 5.814, 0.0], ["C", 0.3164, 0.753, 5.814, 0.0], ["C", 0.5135, 0.6566, 6.286, 0.0], ["C", 0.9865, 0.1566, 6.286, 0.0], ["O", 0.2278, 0.1442, -1.631, 0.01], ["O", 0.2722, 0.6442, -1.631, 0.01], ["O", 0.7352, 0.422, -1.472, 0.03], ["O", 0.7648, 0.922, -1.472, 0.03], ["O", 0.2453, 0.3534, -0.564, 0.05], ["O", 0.2547, 0.8534, -0.564, 0.05], ["O", 0.7453, 0.1466, 0.564, 0.05], ["O", 0.7547, 0.6466, 0.564, 0.05], ["O", 0.2352, 0.078, 1.472, 0.03], ["O", 0.2648, 0.578, 1.472, 0.03], ["O", 0.7278, 0.3558, 1.631, 0.01], ["O", 0.7722, 0.8558, 1.631, 0.01]], "relaxed_in": "r²SCAN+rVV10"}, "bulk_crystal": {"cell": {"a": 15.272, "b": 4.831, "c": 9.306, "beta": 101.71}, "sites": [["Cu", "2a", 0, 0, 0], ["H", "4e", 0.0761, 0.0754, 0.6262], ["H", "4e", 0.1283, 0.2615, 0.3386], ["H", "4e", 0.2194, 0.7479, 0.5976], ["H", "4e", 0.2751, 0.1242, 0.9322], ["H", "4e", 0.3804, 0.6721, 0.1196], ["H", "4e", 0.4375, 0.2046, 0.9554], ["H", "4e", 0.4906, 0.5593, 0.799], ["C", "4e", 0.0916, 0.6515, 0.7732], ["C", "4e", 0.1385, 0.119, 0.2527], ["C", "4e", 0.237, 0.0692, 0.2642], ["C", "4e", 0.267, 0.63, 0.6767], ["C", "4e", 0.2987, 0.2212, 0.3645], ["C", "4e", 0.358, 0.6739, 0.689], ["C", "4e", 0.3899, 0.1753, 0.3773], ["C", "4e", 0.4196, 0.5224, 0.7895], ["O", "4e", 0.0375, 0.7472, 0.1598], ["O", "4e", 0.0983, 0.2369, 0.1109], ["O", "4e", 0.1085, 0.7313, 0.393]], "relaxed_in": "r²SCAN+rVV10", "starting_structure": "a measured one from the Crystallography Open Database"}}, "values": {"exfoliation_energy_meV_per_Å2": 12.3, "exfoliation_energy_meV_per_atom": 7, "layer_band_gap_eV": 1.45, "layer_gap_is_direct": null, "layer_least_direct_gap_within_one_spin_eV": 1.47, "layer_least_direct_gap_at": "Γ", "layer_band_gap_hse06_eV": 3.51, "layer_ionisation_energy_eV": 5.12, "layer_electron_affinity_eV": 3.67, "layer_magnetic_order": "ferromagnetic", "layer_net_moment_μB_per_formula_unit": 1.0, "layer_thickness_between_outermost_nuclei_Å": 14.71, "layer_strain_when_freed_percent": 0.0, "layer_spacing_in_the_crystal_Å": 14.95, "shortest_contact_between_layers_Å": 2.26}, "ground_state": {"method": "r²SCAN+rVV10", "program": "dft", "energy_above_hull_meV_per_atom": 205, "magnetic_order": "ferromagnetic", "kind_of_order_is_decided_in_this_method": false}, "notes_on_the_results": {"notes": ["The layer's gap comes out indirect, with its valence top at Γ and its conduction bottom at X, but by under 0.1 eV, too little for the method to settle.", "In HSE06, by the DFT code, at the same positions and without spin–orbit coupling, the layer's gap is 3.51 eV. The crystal's gap in HSE06 is 3.52 eV.", "The remaining notes are on the crystal's structure and ground state.", "The magnetic order is undecided, since the lowest states are too close to rank with confidence."]}, "run_times": {"this_property": ["r²SCAN+rVV10 single point, 11 runs (74 atoms, spin-polarised): from 15 s to 61 s (both of those: 30 k-points) on 16 vCPUs, summing to 6.6 min.", "r²SCAN+rVV10 relaxation in a fixed cell, 5 runs (74 atoms, spin-polarised): from 52 s (30 k-points, 11 steps) to 91 s (15 k-points, cell with vacuum, 18 steps) on 16 vCPUs, summing to 5.7 min.", "r²SCAN+rVV10 single point with band energies, 2 runs (74 atoms, 15 k-points, spin-polarised, cell with vacuum): 1.7 min (bands at 24 k-points) and 1.8 min (bands at 39 k-points) on 16 vCPUs (Intel Xeon).", "HSE06 single point with band energies, 2 runs (74 atoms, spin-polarised): 53 s (6 k-points, bands at 1 k-point, cell with vacuum) and 68 s (18 k-points, bands at 2 k-points) on 32 vCPUs.", "Together these used 5.3 vCPU-hours."]}}